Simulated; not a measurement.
{"material": "Fm-3m ZrO₂(111), distorted by relaxation, on P-6m2 WN(0001)", "what": "A dielectric film's permittivity, and the inverse capacitance of its ideal interface, calculated in r²SCAN+rVV10", "check_against_measurements": "The interface capacitance from this method failed its check against measurements, so it is only an ideal, abrupt interface's and shouldn't be taken for a real device's. On six measured capacitors it did worse than guessing, being about 60 m²/F too low for two of amorphous Al₂O₃, for which sapphire stood in, and from 7 too low to 9 too high for the others. The permittivities were far better than guessing, but also missed the bars that were set beforehand: the static one through a few crystals with soft modes, and the electronic one narrowly.", "cell": {"method": "Both lattices are from r²SCAN+rVV10 in VASP, and the electrode is strained to fit the film. This is the pair's smallest fit, whose faces needn't be those that would grow. The learned potential PET-MAD, with D3's dispersion, relaxed 32 placings and chose the endings and how the two lie. r²SCAN+rVV10 in our DFT code then relaxed the stack to 0.01 eV/Å, within any symmetry that it nearly had, and with the electrode's last 3 Å held where that potential left it. The DFT runs have no spin. It wasn't searched for unstable modes, and nothing tests whether the two would react.", "film": {"bulk_lattice_lengths_A": [5.081, 5.081, 5.081], "atoms": 96, "thickness_between_outer_atoms_A": 22.9, "plane_at_the_interface_before_relaxing": "4 O"}, "electrode": {"bulk_lattice_lengths_A": [2.845, 2.845, 2.888], "atoms": 56, "thickness_between_outer_atoms_A": 10.2, "plane_at_the_interface_before_relaxing": "7 W", "strain_in_the_plane": "−4.5% and −4.5%"}, "shortest_distance_across": "2.16 Å, from the electrode's W to the film's O"}, "warnings": ["Some of these results are doubtful; see the notes after them."], "definitions": "The permittivity is along the film's normal. For a film of thickness t, 1/C per area is t/(ε ε₀) plus this one interface's inverse capacitance, and a capacitor's other interface adds its own. t counts from where the film would begin if all its atoms had the density of its middle, and each Å by which that plane is moved into the film adds 11.29/ε m²/F. A negative value only means that the film acts thinner than t. The added oxide thickness is the same quantity in Å of SiO₂. The electrode's imperfect screening is included. A small part of that, the Fermi level's rise within its bands, was worked out from its levels outside the program. Here t counts from 1.23 Å above the electrode's highest atom. Our DFT code's own output counts t from the input's dielectric_boundary, midway between the two sides, and lacks that small part, so it prints another value.", "with_relaxed_ions": {"method": "r²SCAN+rVV10, on 4×4 k-points with 0.15 eV of Gaussian smearing. A charged sheet over the film draws in 3×10¹² electrons per cm², and the values come from a straight line through the potential's change in the film. The ions relax in its field, at 0 K, with the film free along its normal and in shear but clamped in its plane. Constant forces cancel those that the first relaxation left.", "program": "Our DFT code (PAW, 500 eV)", "known_error": "The permittivity was a median of 4% from measurements at room temperature, on 39 crystals, but four of the five measured above 30 came out 18 to 110% too high. The inverse capacitance failed its check, and in trials on about 40 stacks a thicker film, a tighter relaxation or an electrode's finer k-mesh moved it by up to 0.8 m²/F, but for one that then fell into another structure.", "warnings": ["Some of these results are doubtful; see the notes after them."], "errors_from_the_lines_bend_and_any_leak_alone": {"permittivity": 0.4, "inverse_capacitance_m2_per_F": 0.04}, "static_permittivity": 36.0, "inverse_interface_capacitance_m2_per_F": -0.4, "added_oxide_thickness_A": -0.1, "notes_on_the_results": {"warnings": ["The gate stack's results may be inaccurate because the permittivity varies by 1.2% near the middle of the film. Use a thicker film of one material.", "So high a permittivity rests on a soft mode, and is very sensitive to the lattice and the temperature."]}}, "with_frozen_ions": {"method": "r²SCAN+rVV10, on 4×4 k-points with 0.15 eV of Gaussian smearing. A charged sheet over the film draws in 3×10¹² electrons per cm², and the values come from a straight line through the potential's change in the film. The ions are frozen.", "program": "Our DFT code (PAW, 500 eV)", "known_error": "The permittivity was 5% too high on average, against 36 measured crystals. This inverse capacitance wasn't compared with measurements. A k-mesh twice as fine moved it by up to 0.3 m²/F on ten electrodes. VASP repeated it within 0.5 on five of the six stacks that had a value in both codes.", "errors_from_the_lines_bend_and_any_leak_alone": {"permittivity": 0.02, "inverse_capacitance_m2_per_F": 0.1}, "electronic_permittivity": 5.19, "inverse_interface_capacitance_m2_per_F": -1.6, "added_oxide_thickness_A": -0.5}, "bulk_crystal": {"method": "The dielectric response of the film's bulk crystal in r²SCAN+rVV10, along the film's normal, at 0 K and in a fixed cell", "program": "our DFT code", "known_error": "Against measurements, the electronic value was 5% too high on average (41 crystals). The static one was a median of 5% off (43), but up to 60% too high where a mode is soft, and over three times too high in rutile.", "pressure_at_this_lattice_GPa": -0.4, "static_permittivity": 37.8, "electronic_permittivity": 5.33}, "structure": {"about": "As relaxed above. The first 96 atoms are the film's.", "cell_in_the_plane_A": [[7.185, 0.0], [-3.593, 6.223]], "symbols": "O Zr O O Zr O O Zr O O Zr O O Zr O O Zr O O Zr O O Zr O O Zr O O Zr O O Zr O O Zr O O Zr O O Zr O O Zr O O Zr O O Zr O O Zr O O Zr O O Zr O O Zr O O Zr O O Zr O O Zr O O Zr O O Zr O O Zr O O Zr O O Zr O O Zr O O Zr O O Zr O N W N W N W N W N W N W N W N W N W N W N W N W N W N W N W N W N W N W N W N W N W N W N W N W N W N W N W N W", "positions_A": "1.79 1.05 40.28; -0.04 2.11 39.63; -3.73 6.17 38.91; 0.15 2.00 37.51; 3.59 6.24 36.70; 1.79 1.05 35.80; -0.19 -0.09 34.55; 1.79 1.05 33.75; 0.13 2.01 33.05; 1.79 1.05 31.29; -0.01 2.09 30.78; -0.15 -0.07 30.09; 0.17 1.98 28.64; -0.01 0.02 27.81; 1.79 1.05 26.91; -0.19 -0.09 25.68; 1.79 1.05 24.88; 0.14 2.01 24.17; 1.79 1.05 22.41; 0.01 2.08 21.89; 3.43 6.15 21.23; 0.27 1.95 19.72; 3.57 6.18 18.90; 1.79 1.05 17.58; -0.15 4.09 40.44; -1.81 5.17 39.63; -1.81 3.13 38.72; -1.81 5.38 37.51; 5.38 3.13 36.69; -0.14 4.09 36.01; 5.38 3.13 34.26; -0.01 4.17 33.73; -1.81 5.37 33.05; -0.19 4.06 31.60; -1.81 5.20 30.78; 5.38 3.13 29.86; -1.81 5.41 28.64; -1.81 3.13 27.83; -0.15 4.08 27.13; -1.81 3.13 25.37; -0.01 4.16 24.85; -1.80 5.37 24.17; -0.20 4.05 22.72; -1.80 5.22 21.89; -1.81 3.13 20.99; -1.82 5.52 19.72; -1.81 3.13 18.97; -0.23 4.21 18.34; 5.38 1.21 40.44; 3.61 2.11 39.63; 0.12 6.17 38.91; 3.43 2.00 37.51; -0.01 6.24 36.70; 5.38 1.20 36.01; 3.76 -0.09 34.55; 5.38 1.05 33.73; 3.44 2.01 33.05; 5.38 1.27 31.60; 3.58 2.09 30.78; 3.73 -0.07 30.09; 3.40 1.98 28.64; 3.59 0.02 27.81; 5.38 1.22 27.13; 3.76 -0.09 25.68; 5.38 1.06 24.85; 3.44 2.01 24.17; 5.38 1.27 22.72; 3.57 2.08 21.89; 0.14 6.15 21.23; 3.32 1.92 19.72; 0.05 6.26 18.90; 5.53 1.22 18.34; 3.72 4.09 40.44; 1.79 5.20 39.56; 1.79 3.28 38.91; 1.79 5.20 37.27; 1.79 3.12 36.70; 3.71 4.09 36.01; 1.79 3.33 34.55; 3.58 4.17 33.73; 1.79 5.20 32.82; 3.77 4.06 31.60; 1.79 5.20 30.79; 1.79 3.29 30.09; 1.79 5.20 28.33; 1.79 3.13 27.81; 3.73 4.08 27.13; 1.79 3.34 25.68; 3.59 4.16 24.85; 1.79 5.20 23.96; 3.78 4.05 22.72; 1.79 5.20 21.94; 1.79 3.30 21.23; 1.79 5.20 19.44; 1.74 3.17 18.90; 3.66 3.96 18.34; 1.79 1.05 6.00; 1.27 2.54 7.20; 1.79 1.05 8.71; 1.28 2.54 10.14; 1.79 1.05 11.62; 1.24 2.54 13.09; 1.79 1.05 14.46; 1.33 2.50 16.03; 6.41 0.16 6.00; 5.89 1.65 7.20; 6.41 0.16 8.71; 5.89 1.63 10.16; 6.40 0.17 11.65; 5.89 1.68 13.19; 6.41 0.21 14.59; 5.80 1.61 16.23; -2.32 4.61 6.00; -2.83 6.09 7.20; -2.32 4.61 8.71; -2.84 6.09 10.14; -2.31 4.61 11.60; -2.82 6.06 13.09; -2.31 4.58 14.69; -2.82 6.16 16.03; 0.25 5.50 6.00; 3.33 0.76 7.20; 0.25 5.50 8.71; 3.33 0.75 10.14; 0.25 5.49 11.65; 3.35 0.78 13.09; 0.21 5.48 14.59; 3.27 0.73 16.03; 2.30 3.72 6.00; 1.79 5.20 7.20; 2.30 3.72 8.71; 1.79 5.20 10.15; 2.31 3.73 11.65; 1.79 5.20 13.12; 2.33 3.70 14.59; 1.79 5.20 15.97; 4.35 1.94 6.00; 3.84 3.42 7.20; 4.35 1.94 8.71; 3.83 3.43 10.16; 4.35 1.95 11.60; 3.87 3.41 13.19; 4.38 1.96 14.69; 3.85 3.53 16.23; -0.27 2.83 6.00; -0.78 4.31 7.20; -0.27 2.83 8.71; -0.76 4.32 10.16; -0.27 2.83 11.60; -0.81 4.30 13.19; -0.29 2.84 14.69; -0.70 4.25 16.23"}, "notes_on_the_results": {"warnings": ["In the film's middle, bonds have changed by 0.09 Å rms and the spacing by +0.9%. So it is no longer quite the named crystal."]}, "run_times": ["structure search with the learned potential PET-MAD and D3 (152 atoms): 352 s on 16 vCPUs (AMD EPYC).", "r²SCAN+rVV10 relaxation of the stack in our DFT code (152 atoms): 350 s on 16 vCPUs (AMD EPYC).", "r²SCAN+rVV10 gating of the stack with frozen ions in our DFT code (152 atoms): 389 s on 16 vCPUs (AMD EPYC).", "r²SCAN+rVV10 gating of the stack with relaxed ions in our DFT code (152 atoms): 1,067 s on 32 vCPUs (AMD EPYC).", "r²SCAN+rVV10 dielectric response of the bulk crystal in our DFT code (3 atoms): 14 s on 16 vCPUs (AMD EPYC)."]}